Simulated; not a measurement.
{"formula": "CuIn2SeS3", "space_group": "P1", "property": "a calculation that gave no result", "of": {"calculation": "the phonons' Boltzmann equation", "settings": {"functional": "r2SCAN", "temperature": 300, "grain": 100}}, "method": {"name": "the phonons' Boltzmann equation, for the crystal as relaxed in r²SCAN", "program": "dft"}, "caution": "The crystal's structure or ground state is in some doubt; see the notes after the results.", "structure": {"cell": {"a": 5.588, "b": 5.335, "c": 6.82, "alpha": 112.93, "beta": 113.13, "gamma": 89.88}, "sites": [["Cu", "1a", 0, 0, 0], ["In", "1a", 0.5069, 0.4831, 0.9938], ["In", "1a", 0.7524, 0.2291, 0.4928], ["Se", "1a", 0.1344, 0.654, 0.7268], ["S", "1a", 0.3534, 0.3514, 0.2422], ["S", "1a", 0.6292, 0.0709, 0.7427], ["S", "1a", 0.9039, 0.8533, 0.2407]], "relaxed_in": "r²SCAN", "starting_structure": "a calculated one from the Open Quantum Materials Database"}, "ground_state": {"method": "r²SCAN", "program": "dft", "energy_above_hull_meV_per_atom": 96, "magnetic_order": "ferromagnetic"}, "notes_on_the_results": {"notes": ["The conductivity isn't settled, since in 1 of the first 2 pairs of displaced supercells the electrons settled with other magnetic moments than the crystal's at rest. The supercells have other k-points and another smearing than the ground state, which can change a metal's moments too.", "The remaining notes are on the crystal's structure and ground state.", "DFT often gives a metal weak moments that the real one lacks, so this one's may not be real."]}, "run_times": {"this_calculation": ["Drawing of randomly displaced supercells: 1 s on 4 vCPUs (AMD EPYC).", "r²SCAN single point, 4 runs (spin-polarised): from 33 s (21 atoms, 32 k-points) to 92 s (35 atoms, 24 k-points) on 16 vCPUs (Intel Xeon), summing to 3.9 min.", "Together these used 63 vCPU-minutes."]}}